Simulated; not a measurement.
{"formula": "BaTiO3", "space_group": "C222_1", "property": "point defect", "of": {"defect": "La on Ba's site", "site": ["Ba", "4b", 0, 0.0009, 0.25]}, "method": {"name": "HSE06 supercell at one k-point, with the atoms held where r²SCAN left them after a search in PBEsol, and corrected for its size", "program": "VASP 6.6.1, with our DFT code for the band gap and the permittivities, and pydefect 0.10.1 for the correction"}, "notes": ["Only the nearest neighbours are listed, so longer bonds may be left out.", "In such a compound of Ti, HSE06's gap may be too wide as well as too narrow, and the levels' depths err with it.", "The remaining notes are on the crystal's structure and ground state.", "The crystal lies 6 meV per atom above another structure of this formula, a measured one (COD 9016624) in space group R3m.", "A real form can lie above another if it is made at high pressure or temperature. DFT can also misrank two forms, as r²SCAN puts rutile above anatase, and hcp Co above bcc.", "The gap in r²SCAN is typically 20 to 30% too narrow, by our tests."], "caution": "Some of these results are doubtful; see the notes after them.", "values": {"host_band_gap_eV": 3.6, "stable_charges": [1, 0], "further_charges_may_be_stable": true, "transition_levels": [{"charges": "+1/0", "above_valence_band_eV": null, "below_conduction_band_eV": null}]}, "structure": {"cell": {"a": 5.764, "b": 9.914, "c": 13.987}, "sites": [["Ba", "4b", 0, 0.0009, 0.25], ["Ba", "8c", 0.0146, 0.3343, 0.0966], ["Ti", "4a", 0.0271, 0, 0], ["Ti", "8c", 0.0237, 0.3314, 0.8461], ["O", "4b", 0, 0.5208, 0.25], ["O", "8c", 0.0004, 0.1644, 0.9196], ["O", "8c", 0.2244, 0.2557, 0.7532], ["O", "8c", 0.2473, 0.0822, 0.0806], ["O", "8c", 0.2489, 0.0844, 0.4191]], "relaxed_in": "r²SCAN", "starting_structure": "a calculated one from the Materials Project"}, "ground_state": {"method": "r²SCAN", "program": "our DFT code", "energy_above_hull_meV_per_atom": 6, "magnetic_order": "none"}, "notes_on_the_results": {"notes": ["Charges from +1 to −1 were calculated, in a supercell of 90 atoms whose images lie 9.9 Å apart. There, at one mean-value k-point, away from Γ, VASP relaxed eleven defect structures with PBEsol, and then, with r²SCAN, the best at each charge that the defect held. A relaxation stops, often at its first step in the second functional, once it is predicted to gain under 4 meV more in the first or 8 meV in the second, and that gain is counted. One that runs out of steps may have up to 50 meV left. The size correction (after Kumagai and Oba) uses a static permittivity taken as 29 to over 200 by axis. In our DFT code's perturbation theory with r²SCAN a polar vibration is too near zero in frequency to fix the permittivity, and that vibration is taken as real and very soft. Of two sites it is on the one that is lowest at a charge of +1, by 0.04 eV in PBEsol. Its other charges were started only there, and on another site its levels may differ.", "VASP then ran HSE06 on two of the defect's structures and on the perfect cell, with the atoms held. Those are the states that were stable in r²SCAN or might become so, with any other spin that lay lowest in PBEsol but that neither of the two could hold, and the hybrid hasn't tested any other charge. The valence-band top is the perfect cell's highest level, moved by r²SCAN's step from its k-point to the true top, and the gap of 3.6 eV is HSE06's by our DFT code.", "As the Fermi level rises through the gap, the defect's charge goes from +1 to 0. (+1/0) isn't settled: at a charge of 0, the search for a trapped electron found only one that has at most a quarter of its orbital on any one atom, and whose depth this method can't give. It isn't known whether the defect can turn negative.", "Counting from the valence-band top, the study from r²SCAN's energies, in the same gap, has (+1/0) not settled.", "At a charge of +1, it has 12 O at 2.73 to 2.82 Å and 2 Ti at 3.50 Å, where Ba had 12 O at 2.85 to 2.89 Å and 2 Ti at 3.48 Å.", "In HSE06 some of the charge is in a band at a charge of 0, so that state is left out.", "Where La has a partly filled d or f shell, its levels are less sure, since its structures and spins come from semilocal functionals, and a hybrid too can misplace such a shell. At a charge of −1 the extra electrons spread widely from each of the search's usual starting structures that settled in PBEsol, whose conduction band lies too low. So four distorted starting structures were relaxed again at a k-point where that band lies 0.19 eV higher. None gave a settled structure with those electrons localised in the gap. A DX centre isn't ruled out.", "These further numbers aren't settled. A state at a charge of 0 isn't counted, since some of the charge is in a band. If it is counted, then by HSE06's own states, at +1 and 0, (+1/0) lies 0.09 eV below the conduction-band bottom. The energy of an electron in a wide orbital depends on the cell. At its one k-point, the perfect crystal's lowest empty level lies 0.06 eV above the conduction-band bottom, and the electron gains up to 0.11 eV by exchange with itself."], "on_the_method": {"known_error": "Twenty donors' levels were 0.13 eV from measured ones on average, but the eight deeper than 0.1 eV were 0.3 off and the worst 1.2."}}, "run_times": {"this_property": ["Our DFT code, r²SCAN single point (30 atoms, 24 k-points): 22 s on 4 vCPUs (AMD EPYC).", "Our DFT code, HSE06 single point (30 atoms, 32 k-points): 3.1 min on 16 vCPUs (AMD EPYC).", "Our DFT code, r²SCAN single point with band energies (30 atoms, 75 k-points, bands at 4 k-points): 14 s on 16 vCPUs (AMD EPYC).", "Our DFT code, r²SCAN DFPT Γ-point phonons, permittivity and Born charges with their ground state (30 atoms, 48 k-points, further k-points of its own for the field's response): 2.5 min on 16 vCPUs (AMD EPYC).", "Our DFT code, r²SCAN DFPT Γ-point phonons with their ground state (30 atoms, 192 k-points): 8.7 min on 16 vCPUs (AMD EPYC).", "pydefect, finite-size charge corrections, 20 runs: 2 to 5 s each on 4 vCPUs (Intel Xeon), summing to 63 s.", "Its runs, timed or not, include those on the perfect crystal, and the semilocal search for the defect's structures."]}}